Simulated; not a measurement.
{"material": "amorphous SiO₂/largely crystalline HfO₂ with an oxide layer of 75% Dy and 25% Sc", "family": "dipole layers between amorphous silica and largely crystalline hafnia", "design": {"dopant": "Sc", "codopant": "Dy", "share": 75}, "added_cations_1e14_per_cm2": {"Dy": 5.44, "Sc": 1.81}, "method": "Learned potentials made this structure. NEP89 quenched the two films, and PET-MAD relaxed them, and then, with every mass set to 25 u, melted the middle of the stack at 5000 K, held it at 3200 K for 4.5 ps, cooled it to 1400 K in 9 ps and then to 100 K, and relaxed it. r²SCAN in our DFT code at 500 eV (PAW, Γ point, dipole correction) then relaxed it for up to 12 steps, towards 0.12 eV/Å. Atoms tagged 0 stayed where the potentials put them, and those tagged 2 moved as one body. The undoped stacks' and crystalline oxides' values were calculated beforehand in our DFT code, with the same PAW files. A threshold shift is the vacuum step of a blank, which is the same stack with a layer of HfO₂, less this stack's. The learned potential is poor for open 4f shells, so it melted Y in place of Dy, and only the DFT relaxation tells the two apart. There Dy is trivalent, with its 4f electrons held in the core, so their levels are left out of the gap.", "check_against_measurements": "This method missed its check: for six elements, differences between mean shifts were 0.32 V off, where 0.25 was allowed and predicting no change gives 0.44. That supports a large change's direction, and not its size. The other quantities are unchecked. Measured with Dy alone, in other stacks: about −0.25 V from a 1 nm cap, of which an unknown share reached the interface (Van Elshocht et al., Journal of Vacuum Science and Technology B 27, 209, 2009). Measured with Sc alone, in other stacks: −0.05 V for a whole film of its oxide, with fixed charge taken out (Adachi et al., ECS Transactions 11(4), 157, 2007).", "limits": "There is no silicon channel, gate metal or fixed charge, and the layer was put at the interface by hand. The potentials have no explicit long-range electrostatics. PET-MAD's energies favour large dipoles more than r²SCAN's do, so it probably exaggerates differences between layers. The slab's free faces can set its gap. The melt's height is fixed by an assumed volume for each oxide, which the added thickness mostly repeats.", "note": "This is one small glass. Its step scatters from glass to glass by 0.6 to 1.2 V, depending on the layer, so only the mean of many is a prediction. A state's shares are as our DFT code divides it among the atoms, and another division would give other shares.", "caution": "Some of these results are doubtful; see the notes after them.", "zero_of_the_shifts": "The blank only adds HfO₂ to HfO₂, which should shift nothing, yet its vacuum step lies 0.26 ± 0.05 V from that of the stack with no layer, for an unknown cause. So the zero of these shifts is unsure by about that much, and those from the blank were mostly more negative than the measured ones.", "threshold_shift_of_all_cells_V": {"mean": -0.432, "standard_error": 0.078, "cells": 127, "mean_from_the_stack_with_no_layer": -0.169}, "r2SCAN": {"vacuum_step_hafnia_less_silica_eV": 1.292, "slab_gap_eV": 3.08, "highest_filled_state_shares": {"O": 0.96, "Si": 0.0, "Hf": 0.04, "Dy": 0.0, "Sc": 0.0}, "lowest_empty_state_shares": {"O": 0.71, "Si": 0.29, "Hf": 0.0, "Dy": 0.0, "Sc": 0.0}, "threshold_shift_V": -2.308, "largest_force_left_eV_per_angstrom": 0.092, "dopants": {"Dy": {"effective_coordination_number": 5.83, "oxygen_bond_angstrom": 2.288, "share_of_its_oxygens_on_Si": 0.55, "share_of_its_oxygens_on_Hf": 0.55}, "Sc": {"effective_coordination_number": 4.91, "oxygen_bond_angstrom": 2.088, "share_of_its_oxygens_on_Si": 0.45, "share_of_its_oxygens_on_Hf": 0.55}}, "Si_O_Si_bridges": 38, "oxygens_on_one_Si": 19, "O_O_bonds": 0}, "structure_from_the_learned_potentials": {"cell_angstrom": [10.5, 10.5, 29.0], "elements": "O Si O O O Si Si Si Si O O Si O O O O Si O O O O O O Si O Si O O O O O Si O O O O Si O O Si O O Si O Si Si O O O Si Si Si Si O Si Si O Si O O O Si Si O O O O O O O O O O Hf O O O Hf Hf Hf O O O Hf O O O O Hf Hf Hf Hf O Hf Hf O O O O O Hf Hf O O O Hf Hf Hf O O O O O O O Hf O O O O O O O Hf O O Hf Hf Hf O O Hf O O O O Hf O O O O O O Hf Dy O O Dy O O O Dy O Sc Dy O Dy O O O O Sc Dy O", "tags": "10011101111111000001100011010111011110101011100001010001110100000111000122221112212121111111212211222121222122221112111221121212211122112211221211111111111111111111", "positions_angstrom": [[6.596, 0.529, 11.712], [4.524, 10.298, 5.776], [1.972, 4.996, 6.322], [3.271, 10.168, 9.978], [1.888, 3.658, 12.673], [4.812, 4.181, 12.273], [3.104, 3.962, 6.892], [1.81, 8.188, 18.74], [5.737, 7.535, 10.053], [1.001, 8.7, 9.978], [2.855, 8.055, 17.521], [0.245, 1.212, 15.288], [3.849, 5.36, 12.987], [7.551, 5.031, 10.656], [4.598, 0.019, 7.414], [3.506, 0.895, 5.113], [0.924, 6.164, 6.787], [7.426, 4.479, 6.169], [9.435, 8.549, 8.486], [9.335, 4.257, 12.895], [7.275, 2.45, 9.889], [1.912, 10.171, 6.718], [0.801, 6.593, 8.356], [9.848, 1.529, 6.12], [0.156, 8.302, 13.591], [8.174, 6.527, 10.99], [3.828, 8.836, 5.552], [8.866, 1.833, 11.847], [4.62, 3.964, 6.225], [2.321, 4.802, 15.073], [1.444, 6.288, 13.027], [10.48, 7.629, 9.335], [3.237, 8.404, 8.07], [5.007, 6.476, 9.046], [5.224, 7.382, 11.554], [2.531, 8.668, 12.071], [1.931, 9.667, 10.868], [7.57, 10.186, 7.369], [4.195, 5.434, 18.059], [2.565, 8.672, 6.596], [10.433, 1.997, 13.885], [9.697, 3.078, 6.527], [9.119, 2.725, 13.196], [7.33, 7.45, 9.947], [1.695, 7.914, 13.321], [2.15, 1.126, 5.996], [9.974, 0.565, 7.433], [9.91, 5.659, 6.403], [6.497, 2.114, 6.756], [4.641, 4.939, 9.187], [7.138, 0.727, 6.186], [7.809, 1.164, 10.842], [8.919, 4.444, 6.875], [8.658, 4.427, 8.494], [4.135, 9.626, 8.699], [7.512, 3.964, 9.508], [5.425, 9.036, 9.482], [2.288, 4.938, 13.493], [6.092, 4.233, 8.371], [1.383, 0.483, 11.515], [2.488, 2.455, 6.892], [8.942, 10.105, 8.252], [6.124, 3.7, 6.828], [1.508, 7.546, 6.113], [8.492, 1.073, 5.341], [6.183, 4.697, 12.896], [8.557, 0.207, 9.731], [9.713, 6.742, 10.464], [3.309, 4.565, 8.357], [6.03, 0.002, 5.24], [0.724, 1.404, 5.263], [4.686, 4.335, 10.631], [3.669, 2.733, 22.069], [5.419, 3.849, 22.35], [0.172, 5.259, 21.869], [5.413, 5.22, 23.819], [3.919, 0.083, 17.634], [3.678, 0.25, 19.624], [7.334, 5.108, 19.713], [7.172, 1.266, 23.46], [7.17, 0.01, 21.878], [5.972, 0.432, 15.634], [1.918, 10.47, 23.832], [6.974, 8.813, 19.319], [7.167, 7.983, 22.061], [5.316, 9.461, 20.157], [2.112, 9.162, 20.069], [0.498, 9.052, 18.168], [3.72, 3.994, 19.442], [5.78, 6.439, 17.222], [0.137, 5.398, 19.836], [9.472, 5.972, 17.025], [3.658, 5.26, 21.869], [7.74, 0.646, 16.509], [8.923, 3.848, 22.353], [8.916, 5.223, 23.82], [9.535, 0.172, 15.674], [5.603, 4.182, 20.192], [8.925, 10.47, 23.83], [5.42, 10.471, 23.833], [5.417, 9.101, 22.36], [0.953, 2.621, 18.31], [3.666, 0.009, 21.876], [9.132, 4.673, 15.549], [0.172, 2.733, 22.071], [3.663, 6.511, 23.454], [1.92, 3.85, 22.357], [0.017, 10.376, 19.695], [0.171, 0.011, 21.872], [0.166, 7.985, 22.064], [5.423, 2.413, 23.88], [1.912, 7.664, 23.884], [7.17, 2.421, 17.109], [5.375, 3.124, 15.263], [9.042, 7.48, 15.814], [3.671, 1.264, 23.46], [5.95, 8.372, 17.325], [8.977, 4.108, 20.294], [1.513, 6.741, 19.363], [1.922, 2.413, 23.887], [5.417, 7.661, 23.882], [2.891, 3.2, 17.742], [4.154, 0.385, 13.656], [7.164, 6.514, 23.449], [1.801, 1.102, 19.5], [7.162, 5.259, 21.865], [5.558, 6.502, 13.833], [8.918, 9.101, 22.356], [0.172, 1.262, 23.46], [4.482, 2.054, 19.361], [6.696, 5.853, 15.332], [7.266, 3.889, 15.694], [7.174, 2.734, 22.066], [8.913, 7.663, 23.881], [9.859, 1.43, 18.828], [1.794, 3.946, 20.152], [1.915, 9.101, 22.357], [3.665, 7.984, 22.07], [9.085, 6.413, 19.033], [7.633, 10.2, 18.116], [1.916, 5.221, 23.831], [8.921, 2.414, 23.887], [8.874, 9.198, 20.237], [0.166, 6.515, 23.454], [4.328, 9.13, 15.874], [6.451, 6.852, 19.291], [7.942, 6.868, 12.526], [9.538, 6.215, 13.852], [7.287, 4.995, 17.605], [2.484, 8.193, 14.689], [5.545, 8.466, 13.97], [2.282, 1.595, 13.109], [1.543, 0.324, 14.968], [5.71, 1.7, 13.889], [4.986, 9.539, 12.213], [4.437, 2.668, 12.587], [4.751, 1.996, 17.094], [0.505, 2.246, 16.453], [4.418, 6.705, 15.648], [7.837, 2.398, 14.257], [0.134, 4.453, 18.081], [2.69, 5.996, 16.584], [0.43, 8.734, 15.828], [0.791, 6.622, 16.54]]}, "structure_after_r2SCAN": {"cell_angstrom": [10.5, 10.5, 29.0], "elements": "O Si O O O Si Si Si Si O O Si O O O O Si O O O O O O Si O Si O O O O O Si O O O O Si O O Si O O Si O Si Si O O O Si Si Si Si O Si Si O Si O O O Si Si O O O O O O O O O O Hf O O O Hf Hf Hf O O O Hf O O O O Hf Hf Hf Hf O Hf Hf O O O O O Hf Hf O O O Hf Hf Hf O O O O O O O Hf O O O O O O O Hf O O Hf Hf Hf O O Hf O O O O Hf O O O O O O Hf Dy O O Dy O O O Dy O Sc Dy O Dy O O O O Sc Dy O", "tags": "10011101111111000001100011010111011110101011100001010001110100000111000122221112212121111111212211222121222122221112111221121212211122112211221211111111111111111111", "positions_angstrom": [[6.781, 0.641, 11.756], [4.524, 10.298, 5.776], [1.972, 4.996, 6.322], [3.251, 10.307, 9.85], [2.131, 3.758, 12.621], [4.974, 4.246, 12.254], [3.104, 3.962, 6.892], [2.236, 8.427, 18.537], [5.77, 7.544, 10.016], [1.032, 8.766, 9.945], [3.272, 8.276, 17.312], [0.548, 1.386, 15.143], [4.065, 5.454, 12.943], [7.576, 5.085, 10.61], [4.598, 0.019, 7.414], [3.506, 0.895, 5.113], [0.924, 6.164, 6.787], [7.426, 4.479, 6.169], [9.435, 8.549, 8.486], [9.547, 4.42, 12.691], [7.302, 2.466, 9.862], [1.912, 10.171, 6.718], [0.801, 6.593, 8.356], [9.848, 1.529, 6.12], [0.399, 8.425, 13.416], [8.208, 6.568, 10.946], [3.828, 8.836, 5.552], [9.071, 1.984, 11.696], [4.62, 3.964, 6.225], [2.555, 4.981, 15.01], [1.658, 6.379, 12.903], [10.519, 7.669, 9.334], [3.237, 8.404, 8.07], [5.022, 6.502, 8.998], [5.313, 7.406, 11.523], [2.729, 8.739, 11.906], [1.993, 9.748, 10.81], [7.57, 10.186, 7.369], [4.603, 5.681, 17.907], [2.565, 8.672, 6.596], [10.678, 2.15, 13.738], [9.697, 3.078, 6.527], [9.377, 2.888, 13.043], [7.363, 7.469, 9.874], [1.93, 7.996, 13.189], [2.15, 1.126, 5.996], [9.974, 0.565, 7.433], [9.91, 5.659, 6.403], [6.497, 2.114, 6.756], [4.645, 4.968, 9.175], [7.138, 0.727, 6.186], [7.95, 1.247, 10.827], [8.919, 4.444, 6.875], [8.658, 4.427, 8.494], [4.135, 9.626, 8.699], [7.513, 3.985, 9.506], [5.418, 9.056, 9.491], [2.503, 5.051, 13.434], [6.092, 4.233, 8.371], [1.464, 0.546, 11.499], [2.488, 2.455, 6.892], [8.942, 10.105, 8.252], [6.124, 3.7, 6.828], [1.508, 7.546, 6.113], [8.492, 1.073, 5.341], [6.377, 4.737, 12.806], [8.611, 0.229, 9.722], [9.76, 6.802, 10.48], [3.309, 4.565, 8.357], [6.03, 0.002, 5.24], [0.724, 1.404, 5.263], [4.763, 4.377, 10.607], [4.111, 2.983, 21.866], [5.861, 4.099, 22.147], [0.614, 5.509, 21.665], [5.854, 5.47, 23.616], [4.299, 0.298, 17.471], [4.107, 0.479, 19.468], [7.758, 5.33, 19.526], [7.614, 1.516, 23.257], [7.612, 0.26, 21.675], [6.314, 0.62, 15.486], [2.36, 10.72, 23.629], [7.41, 9.035, 19.188], [7.608, 8.233, 21.858], [5.733, 9.673, 19.975], [2.561, 9.394, 19.856], [0.932, 9.294, 17.966], [4.147, 4.242, 19.28], [6.186, 6.672, 17.046], [0.575, 5.633, 19.643], [9.857, 6.111, 16.853], [4.099, 5.51, 21.666], [8.062, 0.872, 16.392], [9.364, 4.098, 22.15], [9.358, 5.473, 23.617], [9.856, 0.365, 15.594], [6.035, 4.412, 19.997], [9.366, 10.72, 23.627], [5.861, 10.721, 23.63], [5.858, 9.351, 22.157], [1.383, 2.837, 18.109], [4.108, 0.259, 21.673], [9.483, 4.828, 15.35], [0.613, 2.983, 21.868], [4.104, 6.761, 23.251], [2.362, 4.1, 22.154], [0.458, 10.621, 19.499], [0.613, 0.261, 21.669], [0.607, 8.235, 21.861], [5.865, 2.663, 23.676], [2.354, 7.914, 23.68], [7.489, 2.649, 16.95], [5.702, 3.305, 15.097], [9.387, 7.621, 15.634], [4.112, 1.514, 23.257], [6.352, 8.594, 17.11], [9.417, 4.347, 20.086], [1.952, 6.972, 19.152], [2.364, 2.663, 23.684], [5.859, 7.911, 23.679], [3.312, 3.451, 17.569], [4.393, 0.457, 13.624], [7.606, 6.764, 23.246], [2.222, 1.351, 19.33], [7.604, 5.509, 21.661], [5.851, 6.636, 13.681], [9.359, 9.351, 22.153], [0.613, 1.512, 23.257], [4.899, 2.282, 19.187], [7.071, 6.042, 15.129], [7.59, 4.086, 15.517], [7.615, 2.984, 21.863], [9.354, 7.913, 23.678], [10.28, 1.628, 18.568], [2.21, 4.191, 19.955], [2.357, 9.351, 22.154], [4.107, 8.234, 21.867], [9.511, 6.634, 18.832], [7.875, 10.52, 18.029], [2.358, 5.471, 23.627], [9.362, 2.664, 23.684], [9.319, 9.44, 20.022], [0.607, 6.765, 23.25], [4.673, 9.33, 15.727], [6.882, 7.075, 19.085], [7.967, 6.95, 12.471], [9.722, 6.402, 13.706], [7.687, 5.208, 17.406], [2.763, 8.31, 14.514], [5.881, 8.613, 13.828], [2.534, 1.679, 12.998], [1.795, 0.445, 14.767], [6.01, 1.807, 13.79], [5.157, 9.632, 12.169], [4.633, 2.717, 12.522], [5.105, 2.216, 16.956], [0.971, 2.44, 16.237], [4.771, 6.878, 15.493], [8.124, 2.551, 14.111], [0.552, 4.658, 17.888], [3.055, 6.209, 16.472], [0.74, 8.909, 15.668], [1.154, 6.859, 16.426]]}, "notes_on_the_results": {"known_limit": "Where our DFT code holds a lanthanide's 4f shell in the core, it uses pslibrary's PAW files with an added f projector. That projector was set by agreement with VASP, so a repeat in VASP isn't wholly independent. "}, "run_times": ["melt and quench of 2 cells with the learned potential PET-MAD, 64 runs (164 atoms): 2,870 to 5,125 s each on 4 vCPUs (AMD EPYC).", "r²SCAN relaxation in our DFT code, 128 runs (164 atoms): 122 to 1,159 s each on 16 vCPUs (AMD EPYC, Intel Xeon).", "HSE06 single point in our DFT code, 4 runs (164 atoms): 461 to 818 s each on 16 vCPUs (AMD EPYC, Intel Xeon)."]}